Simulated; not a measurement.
{"formula": "Pb0.636Mg0.364S", "space_group": "Fm-3m", "property": "random alloy", "of": {"alloy": "Pb1-xMgxS", "x": 0.364}, "method": {"name": "r²SCAN+rVV10 on a special quasirandom cell of 110 atoms, at 0 K and without the entropy of mixing; the gap is HSE06's without spin–orbit coupling, self-consistent on one k-point, plus what a dense mesh adds in the end members, and with degenerate band edges averaged", "program": "The DFT code, and icet 4.0 for the arrangement", "known_error": "In our tests on 56 compounds of Tl, Pb or Bi, HSE06 without spin–orbit coupling missed the measured gap by 0.5 eV on average, and was usually too wide."}, "notes": ["That figure is of the gap at L, which is 0.80 eV in PbS and 6.24 in MgS.", "The distances are means over each shared site's 6 nearest atoms.", "The formation energy is relative to fcc Pb, hcp Mg and orthorhombic S₈."], "caution": "Some of these results are doubtful; see the notes after them.", "structure": {"cell": {"a": 5.716}, "sites": [[{"Pb": 0.636, "Mg": 0.364}, "4a", 0, 0, 0], ["S", "4b", 0.5, 0.5, 0.5]], "relaxed_in": "r²SCAN+rVV10", "starting_structure": "one between the relaxed PbS and MgS, both begun in the structure of PbS, which is a measured one from the Crystallography Open Database"}, "values": {"band_gap_eV": 1.82, "band_gap_with_spin_orbit_eV": 1.43, "gap_type": null, "bowing_at_this_x_eV": null, "end_members_gaps_in_this_structure_eV": {"PbS": 0.8, "MgS": 3.82}, "mixing_energy_meV_per_atom": 72.3, "interaction_parameter_eV_per_shared_site": 0.625, "formation_energy_eV_per_atom": -0.973, "density_g_per_cm3": 6.14, "volume_Å3_per_atom": 23.34, "volume_above_vegards_law_percent": 2.5, "mean_nearest_neighbour_distances_Å": {"Pb–S": 2.95, "Mg–S": 2.73}}, "ground_state": {"method": "r²SCAN+rVV10", "program": "dft", "energy_above_hull_meV_per_atom": 72}, "notes_on_the_results": {"notes": ["The valence top has only 7% of its weight at L, unlike an end member's, so the gap counts as neither direct nor indirect. It may be narrower in a larger cell.", "The gap with spin–orbit coupling is HSE06's, less the 0.39 eV that the coupling takes from r²SCAN+rVV10's gap in this cell.", "The bowing has no value, since a band edge is unlike the end members'. Taken as they stand, the gaps would give 4.15 eV.", "The structure is the supercell's average, in PbS's symmetry, and the atoms lie up to 0.54 Å from its sites. A learned potential took the relaxation's first steps, and DFT finished it."]}, "run_times": {"this_property": ["r²SCAN+rVV10 single point, 3 runs (2 atoms): from 3 s (6×6×6 k-mesh) to 8 s (440 k-points) on 4 vCPUs, summing to 16 s.", "r²SCAN+rVV10 relaxation, 2 runs (2 atoms): 5 s (7×7×7 k-mesh, 5 steps) and 5 s (9×9×9 k-mesh, 4 steps) on 4 vCPUs (Intel Xeon 6975P-C).", "r²SCAN+rVV10 single point with band energies, 3 runs (2 atoms): from 3 s (432 k-points, bands at 12 k-points) to 9 s (432 k-points, bands at 97 k-points) on 4 vCPUs, summing to 18 s.", "r²SCAN+rVV10+SOC single point with band energies, 3 runs (2 atoms): from 3 s (6×6×6 k-mesh, bands at 7 k-points) to 7 s (55 k-points, bands at 3 k-points) on 4 vCPUs, summing to 16 s.", "The learned potential PET-MAD, first guess at the structure, which DFT may not use (2 atoms): 11 s on 4 vCPUs (AMD EPYC).", "r²SCAN+rVV10 single point, 4 runs (2 atoms): from 5 s (10×10×10 k-mesh) to 10 s (440 k-points) on 4 vCPUs (Intel Xeon), summing to 27 s.", "r²SCAN+rVV10 relaxation, 3 runs (2 atoms): from 4 s (6×6×6 k-mesh, 2 steps) to 9 s (5×5×5 k-mesh, 5 steps) on 4 vCPUs (Intel Xeon), summing to 22 s.", "r²SCAN+rVV10 relaxation (110 atoms, 2×2×2 k-mesh, 9 steps): 4.1 min on 16 vCPUs (Intel Xeon).", "r²SCAN+rVV10 single point with band energies, 4 runs (2 atoms): from 6 s (6×6×6 k-mesh, bands at 18 k-points) to 7 s (6×6×6 k-mesh, bands at 68 k-points) on 4 vCPUs (Intel Xeon), summing to 25 s.", "r²SCAN+rVV10 single point with band energies (110 atoms, 1 k-point, bands at 4 k-points): 46 s on 16 vCPUs (Intel Xeon).", "The learned potential PET-MAD, relaxations of the shaken end members, with the choice of their supercell (110 atoms): 52 s on 4 vCPUs (AMD EPYC).", "HSE06 single point with band energies, 2 runs (2 atoms, bands at 3 k-points): 7 s (55 k-points) and 9 s (7×7×7 k-mesh) on 16 vCPUs (AMD EPYC).", "HSE06 single point with band energies, 2 runs (2 atoms, bands at 3 k-points): 8 s (55 k-points) and 11 s (5×5×5 k-mesh) on 16 vCPUs (Intel Xeon).", "icet and the learned potential PET-MAD, search for a special quasirandom structure, and its relaxation to start DFT from (110 atoms): 86 s on 4 vCPUs (AMD EPYC).", "r²SCAN+rVV10+SOC single point with band energies (2 atoms, 55 k-points, bands at 3 k-points): 9 s on 4 vCPUs (Intel Xeon).", "r²SCAN+rVV10+SOC single point with band energies (110 atoms, 1 k-point, bands at 1 k-point): 2.5 min on 16 vCPUs (Intel Xeon).", "HSE06 single point with unfolded bands (110 atoms, 1 k-point, bands at 1 k-point): 23 min on 32 vCPUs (Intel Xeon).", "Together these used 15 vCPU-hours.", "Of these, the runs added for a random alloy's supercell (methods run: r²SCAN+rVV10, a learned potential, HSE06, r²SCAN+rVV10+SOC) used 15 vCPU-hours.", "A calculation may also rest on runs that weren't added for it.", "Its runs, timed or not, include those on its pure end members."]}}